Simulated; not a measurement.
{"series": "added X (0.8 per nm², or 1/16 for each (1×1) cell of the unreconstructed face), on bare Al(100)", "what_changes": "the halogen X", "about": "These values are gathered from the members' own records, and the series may have further members that aren't given here. A pair of members is compared in the methods that have both. The methods disagree on it if two put it in opposite orders, each by more than any stated margin, and it's otherwise too close to tell if one is within that margin. Signs are counted likewise. A percentage is null where the mean size is within the margin. Agreement between methods doesn't show that they're right.", "quantities": [{"quantity": "the mean energy of 1/2 X₂(g) → X(surface), in eV", "methods_and_checks": ["r²SCAN+rVV10, on the lowest structures that a search on learned potentials and DFT's relaxations found. A mean or a change counts from the starting surface. RPBE and rev-vdW-DF2 are single points on the r²SCAN+rVV10 structures and lattice, and of those only rev-vdW-DF2 has dispersion. The cell keeps the untreated lattice, so a modified layer can be strained. Energies have no zero-point, thermal or spin–orbit terms, and none is a barrier. Against measurements, r²SCAN+rVV10 overbound atoms on metals by a mean 12% of their bonds (28% for halogens), where RPBE erred by 5%, and its shifts of levels were off by 38%. Both missed our marks."], "members": [{"member": "F", "note": "The added atoms lie on the surface, and break none of its back bonds.", "r²SCAN+rVV10": -4.39, "RPBE": -3.85, "rev-vdW-DF2": -4.19}, {"member": "Cl", "note": "The added atoms lie on the surface, and break none of its back bonds.", "r²SCAN+rVV10": -2.21, "RPBE": -1.75, "rev-vdW-DF2": -2.07}, {"member": "Br", "note": "The added atoms lie on the surface, and break none of its back bonds.", "r²SCAN+rVV10": -1.87, "RPBE": -1.41, "rev-vdW-DF2": -1.75}, {"member": "I", "note": "The added atoms lie on the surface, and break none of its back bonds.", "r²SCAN+rVV10": -1.43, "RPBE": -0.99, "rev-vdW-DF2": -1.35}], "agreement": {"margin": 0.03, "all methods": {"on_each_member's_sign": {"agree": 4, "disagree": 0}, "on_each_pair's_order": {"agree": 6, "disagree": 0}}, "RPBE against r²SCAN+rVV10": {"on_each_member's_sign": {"agree": 4, "disagree": 0}, "on_each_pair's_order": {"agree": 6, "disagree": 0}, "mean_difference": 0.475, "mean_absolute_difference_as_percent_of_the_mean_size": 19.2, "mean_absolute_difference_in_changes_between_members_as_percent_of_their_mean_size": 3.3}, "rev-vdW-DF2 against r²SCAN+rVV10": {"on_each_member's_sign": {"agree": 4, "disagree": 0}, "on_each_pair's_order": {"agree": 6, "disagree": 0}, "mean_difference": 0.135, "mean_absolute_difference_as_percent_of_the_mean_size": 5.5, "mean_absolute_difference_in_changes_between_members_as_percent_of_their_mean_size": 4.1}}}, {"quantity": "the change of the work function, in eV", "methods_and_checks": ["r²SCAN+rVV10, on the lowest structures that a search on learned potentials and DFT's relaxations found. A mean or a change counts from the starting surface. RPBE and rev-vdW-DF2 are single points on the r²SCAN+rVV10 structures and lattice, and of those only rev-vdW-DF2 has dispersion. The cell keeps the untreated lattice, so a modified layer can be strained. Energies have no zero-point, thermal or spin–orbit terms, and none is a barrier. Against measurements, r²SCAN+rVV10 overbound atoms on metals by a mean 12% of their bonds (28% for halogens), where RPBE erred by 5%, and its shifts of levels were off by 38%. Both missed our marks."], "members": [{"member": "F", "r²SCAN+rVV10": 0.0, "RPBE": 0.0, "rev-vdW-DF2": 0.01}, {"member": "Cl", "r²SCAN+rVV10": 0.04, "RPBE": 0.05, "rev-vdW-DF2": 0.06}, {"member": "Br", "r²SCAN+rVV10": 0.04, "RPBE": 0.05, "rev-vdW-DF2": 0.06}, {"member": "I", "r²SCAN+rVV10": 0.03, "RPBE": 0.04, "rev-vdW-DF2": 0.06}], "agreement": {"margin": 0.03, "all methods": {"on_each_member's_sign": {"agree": 2, "disagree": 0, "too_close_to_tell": 2}, "on_each_pair's_order": {"agree": 2, "disagree": 0, "too_close_to_tell": 4}}, "RPBE against r²SCAN+rVV10": {"on_each_member's_sign": {"agree": 2, "disagree": 0, "too_close_to_tell": 2}, "on_each_pair's_order": {"agree": 2, "disagree": 0, "too_close_to_tell": 4}, "mean_difference": 0.0075, "mean_absolute_difference_as_percent_of_the_mean_size": null, "mean_absolute_difference_in_changes_between_members_as_percent_of_their_mean_size": null}, "rev-vdW-DF2 against r²SCAN+rVV10": {"on_each_member's_sign": {"agree": 2, "disagree": 0, "too_close_to_tell": 2}, "on_each_pair's_order": {"agree": 2, "disagree": 0, "too_close_to_tell": 4}, "mean_difference": 0.02, "mean_absolute_difference_as_percent_of_the_mean_size": null, "mean_absolute_difference_in_changes_between_members_as_percent_of_their_mean_size": null}}}, {"quantity": "the energy to take off Al(g), in eV", "methods_and_checks": ["r²SCAN+rVV10. Each value is one local removal from the lowest structure that a search found, with ligands from within 5 Å. What stays behind was only relaxed, so a value is an upper bound, and can jump by several eV between members with the atom that was within reach and how well its hole heals. All the methods share those structures, so their agreement doesn't make such a jump a trend in etching. None has been checked against a measurement. RPBE and rev-vdW-DF2 are single points on the r²SCAN+rVV10 structures and lattice, and of those only rev-vdW-DF2 has dispersion. The cell keeps the untreated lattice, so a modified layer can be strained. Energies have no zero-point, thermal or spin–orbit terms, and none is a barrier."], "members": [{"member": "F", "note": "Bonds cut: 8 Al–Al and 1 Al–F.", "r²SCAN+rVV10": 4.14, "RPBE": 3.39, "rev-vdW-DF2": 3.66}, {"member": "Cl", "note": "Bonds cut: 8 Al–Al and 1 Al–Cl.", "r²SCAN+rVV10": 3.94, "RPBE": 3.27, "rev-vdW-DF2": 3.48}, {"member": "Br", "note": "Bonds cut: 8 Al–Al and 1 Al–Br.", "r²SCAN+rVV10": 3.95, "RPBE": 3.3, "rev-vdW-DF2": 3.49}, {"member": "I", "note": "Bonds cut: 7 Al–Al and 1 Al–I.", "r²SCAN+rVV10": 3.89, "RPBE": 3.27, "rev-vdW-DF2": 3.36}], "agreement": {"margin": 0.03, "all methods": {"on_each_member's_sign": {"agree": 4, "disagree": 0}, "on_each_pair's_order": {"agree": 3, "disagree": 0, "too_close_to_tell": 3}}, "RPBE against r²SCAN+rVV10": {"on_each_member's_sign": {"agree": 4, "disagree": 0}, "on_each_pair's_order": {"agree": 3, "disagree": 0, "too_close_to_tell": 3}, "mean_difference": -0.672, "mean_absolute_difference_as_percent_of_the_mean_size": 16.9, "mean_absolute_difference_in_changes_between_members_as_percent_of_their_mean_size": 53.9}, "rev-vdW-DF2 against r²SCAN+rVV10": {"on_each_member's_sign": {"agree": 4, "disagree": 0}, "on_each_pair's_order": {"agree": 5, "disagree": 0, "too_close_to_tell": 1}, "mean_difference": -0.482, "mean_absolute_difference_as_percent_of_the_mean_size": 12.1, "mean_absolute_difference_in_changes_between_members_as_percent_of_their_mean_size": 30.3}}}, {"quantity": "the energy to take off AlX(g), in eV", "methods_and_checks": ["r²SCAN+rVV10. Each value is one local removal from the lowest structure that a search found, with ligands from within 5 Å. What stays behind was only relaxed, so a value is an upper bound, and can jump by several eV between members with the atom that was within reach and how well its hole heals. All the methods share those structures, so their agreement doesn't make such a jump a trend in etching. None has been checked against a measurement. RPBE and rev-vdW-DF2 are single points on the r²SCAN+rVV10 structures and lattice, and of those only rev-vdW-DF2 has dispersion. The cell keeps the untreated lattice, so a modified layer can be strained. Energies have no zero-point, thermal or spin–orbit terms, and none is a barrier."], "members": [{"member": "F", "note": "Bonds cut: 8 Al–Al and 2 Al–F. It had none of its 1 ligand, and took 1 from other atoms.", "r²SCAN+rVV10": 2.45, "RPBE": 1.59, "rev-vdW-DF2": 1.87}, {"member": "Cl", "note": "Bonds cut: 8 Al–Al and 2 Al–Cl. It had none of its 1 ligand, and took 1 from other atoms.", "r²SCAN+rVV10": 2.44, "RPBE": 1.57, "rev-vdW-DF2": 1.94}, {"member": "Br", "note": "Bonds cut: 8 Al–Al and 2 Al–Br. It had none of its 1 ligand, and took 1 from other atoms.", "r²SCAN+rVV10": 2.52, "RPBE": 1.63, "rev-vdW-DF2": 2.03}, {"member": "I", "note": "Bonds cut: 7 Al–Al and 1 Al–I. It had 1 of its 1 ligand already.", "r²SCAN+rVV10": 2.66, "RPBE": 1.73, "rev-vdW-DF2": 2.17}], "agreement": {"margin": 0.03, "all methods": {"on_each_member's_sign": {"agree": 4, "disagree": 0}, "on_each_pair's_order": {"agree": 5, "disagree": 0, "too_close_to_tell": 1}}, "RPBE against r²SCAN+rVV10": {"on_each_member's_sign": {"agree": 4, "disagree": 0}, "on_each_pair's_order": {"agree": 5, "disagree": 0, "too_close_to_tell": 1}, "mean_difference": -0.888, "mean_absolute_difference_as_percent_of_the_mean_size": 35.3, "mean_absolute_difference_in_changes_between_members_as_percent_of_their_mean_size": 31.5}, "rev-vdW-DF2 against r²SCAN+rVV10": {"on_each_member's_sign": {"agree": 4, "disagree": 0}, "on_each_pair's_order": {"agree": 5, "disagree": 0, "too_close_to_tell": 1}, "mean_difference": -0.515, "mean_absolute_difference_as_percent_of_the_mean_size": 20.5, "mean_absolute_difference_in_changes_between_members_as_percent_of_their_mean_size": 38.4}}}]}